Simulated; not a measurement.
{"formula": "MgF2", "space_group": "P4_2/mnm", "property": "the gap and the moments in a hybrid functional", "method": {"name": "a hybrid functional, starting from the crystal as relaxed in r²SCAN", "program": "dft", "settings": {"hybrid": "r2SCAN0"}, "run_in": "r²SCAN0", "as_run": ["The DFT code calculated the crystal as relaxed in r²SCAN, with no atom moved, in r²SCAN0, which has 25% exact exchange at every range, with the rest of exchange and correlation from r²SCAN."], "in_general": "Bands and any moments are made self-consistent in the hybrid from the ground state's magnetic order, with atoms held and without spin–orbit coupling. The less a crystal screens, the more exact exchange it needs. In our tests against 125 nonmagnetic solids' measured gaps, HSE06 was mostly nearer where PBE0 gave under 5 eV, which averaged 0.5 too wide. PBE0 was nearer above. Beyond 6.5 eV both fell short. The DFT code gives the levels and the moments, and our own scripts find the band edges among them."}, "notes": ["The DFT code calculated the crystal as relaxed in r²SCAN, with no atom moved, in r²SCAN0, which has 25% exact exchange at every range, with the rest of exchange and correlation from r²SCAN."], "values": {"band_gap_by_r²SCAN0_in_eV": 10.81}, "structure": {"cell": {"a": 4.622, "c": 3.047}, "sites": [["Mg", "2a", 0, 0, 0], ["F", "4f", 0.3029, 0.3029, 0]], "relaxed_in": "r²SCAN", "starting_structure": "a measured one from the Crystallography Open Database"}, "notes_on_the_results": {"notes": ["Band gap (r²SCAN0): 10.81 eV, direct, at Γ. r²SCAN's own gap is 8.07 eV, and direct."]}, "run_times": {"this_calculation": ["r²SCAN0 single point with band energies (6 atoms, 108 k-points, bands at 3 k-points): 13 s on 16 vCPUs (AMD EPYC)."]}}